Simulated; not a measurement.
{"formula": "MgTiO3", "space_group": "R-3", "property": "the electronic and static permittivities, Born charges and optical vibrations at Γ", "method": {"name": "the dielectric response, starting from the crystal as relaxed in LDA", "program": "our DFT code", "run_in": "LDA", "as_run": ["Our DFT code calculated the response to a field and the vibrations at Γ by perturbation theory in LDA, for the relaxed crystal."], "by_quantity": ["birefringence: LDA, of the electrons alone, at long wavelengths; in size", "refractive index: LDA, of the electrons alone, at long wavelengths"], "in_general": "Perturbation theory gives the electronic permittivity and, except in most magnets, the Born charges. Where it can't take the ground state's functional, another stands in. Harmonic vibrations give the ions' part. Against measurements, r²SCAN's electronic permittivity was typically 5% off (HSE06's 2%), at worst 31% high or 66% low, and the top frequency 3%. Across 120 crystals, r²SCAN's static permittivity was typically 4% off below 20, and 21% above. Our DFT code gives the electrons' response and force constants. A repeat uses VASP. Our own scripts take slopes where runs give only forces or Berry phases, impose symmetry and sum rules, find the modes, and apply Gonze and Lee's formulas."}, "notes": ["Our DFT code calculated the response to a field and the vibrations at Γ by perturbation theory in LDA, for the relaxed crystal."], "values": {"electronic_permittivity": 4.77, "static_permittivity": 18.2, "refractive_index": 2.184, "birefringence": 0.293, "lowest_optical_vibration_at_Γ_in_cm⁻¹": 231, "highest_vibration_at_Γ_without_the_longitudinal_shift_in_cm⁻¹": 718, "highest_vibration_at_Γ_with_the_longitudinal_shift_in_cm⁻¹": 812}, "structure": {"cell": {"a": 5, "c": 13.686}, "sites": [["Mg", "6c", 0, 0, 0.1451], ["Ti", "6c", 0, 0, 0.3556], ["O", "18f", 0.0187, 0.3723, 0.9198]], "relaxed_in": "LDA", "starting_structure": "a measured one from the Crystallography Open Database"}, "notes_on_the_results": {"notes": ["Electronic permittivity ε∞, with the ions held: 5.18 in the plane of a and b and 3.94 along c, with a mean of 4.77. Well below the gap and above the vibrations, the mean gives a refractive index of 2.184, and the birefringence is 0.293, with the lower index for a field along c.", "Born charges in e, as means over directions: Mg +2.40 (principal values +2.26, +2.26 and +2.69), Ti +4.67 (principal values +2.91, +5.56 and +5.56), O −2.36 (principal values −3.63, −2.15 and −1.30).", "Static permittivity, with the ions free and the cell held: 21.3 in the plane of a and b and 11.8 along c, with a mean of 18.2. Of the 13.4 that the ions add to the mean, 3.86 comes from the vibration at 330 cm⁻¹ (kinetic energy 51% Mg and 42% O), 3.51 from that at 273 cm⁻¹ (42% O, 36% Ti and 22% Mg) and 1.83 from that at 311 cm⁻¹ (61% O and 38% Mg). The polar vibrations' mean frequency, weighted by what each adds and taken over inverse squares, is 336 cm⁻¹.", "Optical vibrations at Γ, without the longitudinal shift, run from 231 to 718 cm⁻¹, and number 27. The lowest one's kinetic energy is 77% Ti and 20% Mg, and the highest one's 99% O. With the field that a long polar wave brings, the highest frequency in any direction is 812 cm⁻¹, and that vibration's kinetic energy is 67% O and 27% Ti."]}, "run_times": {"this_calculation": ["Our DFT code, LDA DFPT Γ-point phonons, permittivity and Born charges with their ground state (10 atoms, 98 k-points, 128-point k-mesh for the field's response in a reduced basis): 34 s on 16 vCPUs (Intel Xeon)."]}}